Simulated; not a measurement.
{"formula": "TiCoIrGe", "space_group": "I-4m2", "property": "orbital make-up of the electronic states", "method": {"name": "r²SCAN, with Löwdin's projections of the states", "program": "our DFT code", "known_error": "In our tests on 61 crystals, our DFT code and VASP agreed within 0.05 eV on a centre and 1 point on a share nine times in ten, but another choice of orbitals often changes a share by 10 to 60% of itself, and typically moves a centre by 0.1 eV, or by 0.3 for an early metal's d and 0.7 for a metal's p."}, "notes": ["Our DFT code projects the states on free atoms' orbitals, made orthogonal by Löwdin's method, and our own script averages over energy, so counts and shares are approximate.", "A shell's centre is the mean energy of the middle 80% of its filled states, over all its element's atoms, and its marks are the means around their 10% and 90% points. Its count includes its share of the bonds, so a formally empty shell has one too.", "Energies are from the Fermi level, and states are counted down to −12 eV, or −17 for Ti 3d, Ge 4s and Ge 4p. A shell may have gaps between its marks, so its centre is a mean and needn't be a level. Weight in a distant band can pull a mark far out, and the centre too.", "Densities of states are of both spins, and are converged to about 5%, except beside narrow peaks and in dips. Those at the Fermi level are averaged over about 0.1 eV, so beside a steep edge they take in its tail.", "The rest of the states lies in shells that aren't named, such as most elements' outer s, or in no orbital, as between the atoms. Most metals' empty p shells aren't projected on, so their neighbours' counts and shares take in part of that weight.", "These states are calculated without spin–orbit coupling, which would split Ir 5d.", "The remaining notes are on the crystal's structure and ground state.", "r²SCAN puts the magnetic metals Cr, Fe and Co too low in energy beside many of their compounds, so one that has been made can seem unstable, most of all where that element is among its competing phases."], "values": {"filled_shells": {"Ti 3d": {"electrons_per_atom": 2.9, "centre_eV": -3.04, "lower_mark_eV": -6.3, "upper_mark_eV": -1.0}, "Co 3d": {"electrons_per_atom": 8.0, "centre_eV": -1.91, "lower_mark_eV": -4.0, "upper_mark_eV": -0.9}, "Ir 5d": {"electrons_per_atom": 8.0, "centre_eV": -3.88, "lower_mark_eV": -6.0, "upper_mark_eV": -1.6}, "Ge 4s": {"electrons_per_atom": 1.4, "centre_eV": -10.49, "lower_mark_eV": -11.7, "upper_mark_eV": -4.9}, "Ge 4p": {"electrons_per_atom": 3.1, "centre_eV": -4.97, "lower_mark_eV": -7.1, "upper_mark_eV": -1.7}}, "states_at_the_fermi_level_per_eV_per_atom": 0.15, "mean_states_per_eV_per_atom_in_ranges_from_the_fermi_level": {"−1.5 to 0 eV": 0.71, "−0.3 to 0 eV": 0.23, "0 to 0.3 eV": 0.4, "0 to 1.5 eV": 0.86}, "shares_at_the_fermi_level_percent": {"Co 3d": 40, "Ti 3d": 29, "Ge 4p": 12, "Ir 5d": 11, "the rest": 7}, "states_at_the_fermi_level_per_eV_per_atom_of_its_element": {"Ti 3d": 0.18, "Co 3d": 0.24, "Ir 5d": 0.068, "Ge 4s": 0.003, "Ge 4p": 0.07}}, "structure": {"cell": {"a": 3.873, "c": 7.09}, "sites": [["Ti", "2a", 0, 0, 0], ["Co", "2c", 0, 0.5, 0.25], ["Ir", "2d", 0, 0.5, 0.75], ["Ge", "2b", 0, 0, 0.5]], "relaxed_in": "r²SCAN", "starting_structure": "a calculated one from the Alexandria database"}, "ground_state": {"method": "r²SCAN", "program": "our DFT code", "energy_above_hull_meV_per_atom": 89, "magnetic_order": "none"}, "notes_on_the_results": {"notes": ["Within 1.5 eV of the Fermi level the density of states, per eV and atom and averaged over about 0.1 eV, is highest (1.99) at the lower end of that range. Within 1.5 eV of the Fermi level it is lowest (0.14) at +0.05 eV."]}, "run_times": {"this_property": ["Our DFT code, r²SCAN single point with density of states (4 atoms, 11×11×11 k-mesh, 19×19×19 k-mesh for the density of states): 47 s on 4 vCPUs (AMD EPYC)."]}}